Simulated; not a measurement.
{"formula": "BaNiO3", "space_group": "P6_3/mmc", "property": "refractive index and optical absorption", "method": {"name": "r²SCAN+U by independent particles, moved to HSE06's gap, without excitons, local fields, phonons or spin–orbit coupling", "program": "dft", "known_error": "In our test on pyrite, in which so large a shift was set by d levels, this method put the edge of absorption over 1 eV too high."}, "notes": ["The onsets share the error of HSE06's gap. In our tests on eight compounds of Cr, Fe, Co or Ni without moments, HSE06's gap was always wider than the measured one, by 0.5 to 2.3 eV, about as much as it lay above plain r²SCAN's.", "The remaining notes are on the crystal's structure and ground state.", "In a compound of low-spin Fe, Co or Ni without moments, the gap in r²SCAN+U can be too wide as well as too narrow."], "caution": "Some of these results are doubtful; see the notes after them.", "values": {"refractive_index_at_long_wavelengths": 2.35, "electronic_permittivity": 5.53, "refractive_index_at_589_nm": 2.51, "refractive_index_at_589_nm_by_polarisation": {"across c": 2.41, "along c": 2.72}, "birefringence_at_long_wavelengths": 0.257, "birefringence_at_589_nm": 0.316, "abbe_number": 10, "onset_of_direct_absorption_at_1_per_μm_eV": 3.49, "onset_above_band_gap_eV": 0.25, "onset_of_direct_absorption_at_10_per_μm_eV": 3.67, "direct_absorption_at_589_nm_per_μm": 0, "efficiency_of_an_ideal_solar_cell_0.5_μm_thick_by_direct_absorption_percent": 1.5}, "structure": {"cell": {"a": 5.65, "c": 4.779}, "sites": [["Ba", "2c", "1/3", "2/3", 0.25], ["Ni", "2a", 0, 0, 0], ["O", "6h", 0.8531, 0.7062, 0.25]], "relaxed_in": "r²SCAN+U (U = 2.4 eV on Ni)", "starting_structure": "a measured one from the Crystallography Open Database"}, "ground_state": {"method": "r²SCAN+U", "program": "dft", "energy_above_hull_meV_per_atom": 0, "magnetic_order": "none"}, "notes_on_the_results": {"notes": ["The shift to HSE06's gap, of 1.25 eV, is probably set by d or f levels. It would then be false for the other transitions, and this spectrum far from the real one.", "Every transition is moved up by 1.25 eV, which makes the least direct gap 3.25 eV, as in HSE06. That is also its band gap, to within 0.02 eV.", "The transition across r²SCAN+U's least direct gap, at Γ, is forbidden or nearly so: its Kane energy 2|p|²/m is under 0.01 eV. The first transition at that point whose mean Kane energy is 1 eV or more lies 2.18 eV higher.", "Some polarisation reaches 1 per μm at 3.40 eV, and at 3.53 eV all of them do, a spread of 0.14 eV. By axis, it is first reached at 3.53 eV across c and 3.40 eV along c.", "Up to 10 eV, the mean ε₂, smoothed, has peaks of 14 at 4.0 eV, 11 at 5.1 eV, 2.4 at 7.6 eV and 2.2 at 8.5 eV.", "If this gap lies between the filled and the empty d levels of Ni, HSE06 may overstate it, since in pyrite it sets such levels over 1 eV farther apart than GW does (Zhang and Jiang, 2021, Front. Chem. 9, 747972). The onsets would then be too high, and the index too low."]}, "run_times": {"this_property": ["HSE06 single point with band energies (10 atoms, 80 k-points, bands at 2 k-points): 27 s on 16 vCPUs (AMD EPYC).", "r²SCAN+U single point with independent-particle optics, 2 runs (10 atoms, 392 k-points): 30 s (1 k-point for the optics, 35 empty bands) and 5.1 min (50 empty bands) on 4 vCPUs.", "Together these used 30 vCPU-minutes."]}}